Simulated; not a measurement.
{"formula": "BaGa3Cr9O19", "space_group": "P6_3mc", "property": "effective masses", "method": {"name": "r²SCAN+U without spin–orbit coupling or phonons, as the bare bands' conductivity masses, averaged over each edge's carriers at 300 K", "program": "The DFT code and BoltzTraP2 26.3.1"}, "notes": ["A carrier's mass is the harmonic mean over directions.", "The distance to the next band is the least at one k-point, among the states within 0.1 eV of the edge.", "The masses are averaged over magnetic domains.", "The moments are held in their order, which a real crystal may have lost at 300 K. Another order, even of nearly the same energy, can halve or double a heavy mass.", "Values are capped at 50 mₑ. A heavier mass is only rough, and the interpolation's noise can make it far too light.", "These masses can depend strongly on the U, and with the same U two codes differed by a quarter in one of our tests. Real carriers in such a crystal may hop as small polarons, which are left out.", "The remaining notes are on the crystal's structure and ground state.", "In our tests on oxides, the gap in r²SCAN with a U missed measured ones by 0.5 eV on average, and was about as often too wide as too narrow.", "r²SCAN+U can choose the wrong magnetic order, or give one to a crystal that really has none."], "caution": "Some of these results are doubtful; see the notes after them.", "values": {"electron_mass_mₑ": 2.3, "electron_masses_by_direction_mₑ": {"in the ab plane": 1.6, "along c": "over 50"}, "electron_density_of_states_mass_mₑ": 3.1, "effective_density_of_conduction_states_at_300_K_per_cm3": 1.3e+20, "distance_to_the_next_conduction_band_of_its_spin_eV": 0.0, "hole_mass_mₑ": "over 50", "hole_masses_by_direction_mₑ": {"in the ab plane": 38, "along c": "over 50"}, "hole_density_of_states_mass_mₑ": 14, "effective_density_of_valence_states_at_300_K_per_cm3": 1.3e+21, "distance_to_the_next_valence_band_of_its_spin_eV": 0.0}, "structure": {"cell": {"a": 5.815, "c": 22.897}, "sites": [["Ba", "2b", "1/3", "2/3", 0.0006], ["Ga", "2a", 0, 0, 0.0114], ["Ga", "2b", "1/3", "2/3", 0.2803], ["Ga", "2b", "1/3", "2/3", 0.7249], ["Cr", "2a", 0, 0, 0.2522], ["Cr", "2b", "1/3", "2/3", 0.444], ["Cr", "2b", "1/3", "2/3", 0.5609], ["Cr", "6c", 0.1675, 0.8325, 0.8588], ["Cr", "6c", 0.1687, 0.8313, 0.146], ["O", "2a", 0, 0, 0.101], ["O", "2a", 0, 0, 0.4014], ["O", "2b", "1/3", "2/3", 0.1976], ["O", "2b", "1/3", "2/3", 0.8068], ["O", "6c", 0.1569, 0.8431, 0.7], ["O", "6c", 0.1569, 0.8431, 0.304], ["O", "6c", 0.1816, 0.8184, 0.5033], ["O", "6c", 0.4957, 0.5043, 0.1035], ["O", "6c", 0.4968, 0.5032, 0.9012]], "relaxed_in": "r²SCAN+U (U = 1 eV on Cr)", "starting_structure": "a guess, made by putting other elements into another crystal's structure, and relaxing or resizing it with learned potentials"}, "ground_state": {"method": "r²SCAN+U", "program": "dft", "energy_above_hull_meV_per_atom": 0, "magnetic_order": "antiferromagnetic"}, "notes_on_the_results": {"notes": ["Electrons: 1.57 mₑ in the ab plane and 1500 along c, with a harmonic mean of 2.35. Their density-of-states mass, with all bands and valleys, is 3.06 mₑ. Two bands of one spin meet at the edge, to within 5 meV.", "Holes: 37.7 mₑ in the ab plane and 1700 along c, with a harmonic mean of 56. Their density-of-states mass, with all bands and valleys, is 13.7 mₑ. Two bands of one spin meet at the edge, to within 5 meV.", "The magnetic cell is twice as large as the crystal's primitive cell. That folds the bands, so the next band can be the same one, brought from another wavevector.", "The remaining notes are on the crystal's structure and ground state.", "In its magnetic order, a distortion strains the crystal by up to 0.2% and shifts atoms by up to 0.02 Å, which is averaged out in the structure that is given."], "on_the_method": {"known_error": "We have no test on magnets or on bands as narrow as its holes', whose masses depend strongly on the functional and the U, and whose real carriers often hop as small polarons."}}, "run_times": {"this_property": ["r²SCAN+U single point with band energies, 9 runs (128 atoms, 30 k-points, spin-polarised): from 3.0 min (bands at 18 k-points) to 38 min (bands at 108 k-points) on 16 vCPUs, summing to 3.3 h.", "BoltzTraP2, band interpolation and Boltzmann transport (128 atoms, 44 bands, 173 irreducible k-points): 4 s on 4 vCPUs (AMD EPYC).", "Together these used 52 vCPU-hours."]}}